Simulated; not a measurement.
{"formula": "YZn2Sn", "space_group": "P4/mmm", "property": "plasma frequency and Fermi velocity", "method": {"name": "r²SCAN", "program": "The DFT code and BoltzTraP2 26.3.1", "known_error": "In our tests on 28 metals, its plasma frequencies missed the measured ones by 13% in the median and were mostly too high, most of all in the magnets Fe and FeSn, at 1.7 and 2.6 times the measured."}, "notes": ["BoltzTraP2 interpolated the bands from 231 irreducible k-points. The sums over the Fermi surface are at 300 K, without spin–orbit coupling. The plasma frequency is Drude's, unscreened. All electrons are taken to have one mean free path λ, which isn't calculated. Correlations that make electrons heavier are left out.", "The remaining notes are on the crystal's structure and ground state.", "r²SCAN puts grey tin, the reference for Sn, about 0.1 eV per atom too far below white tin, the metal (against the real difference in Mehl et al., arXiv:2010.07168). So a metal's formation energy can be about 0.1 eV too high for each Sn atom, as our fit to measured intermetallics also finds, with a wide scatter. That changes its energy above the hull only where elemental Sn is a competing phase."], "values": {"plasma_frequency_eV": 5.66, "rms_fermi_velocity_1e5_m_per_s": 9.51, "resistivity_times_mean_free_path_1e-16_ohm_m2": 15.0, "lowest_plasma_frequency_eV": 5.65, "highest_plasma_frequency_eV": 5.67, "resistivity_times_mean_free_path_along_best_axis_1e-16_ohm_m2": 14.8, "resistivity_times_mean_free_path_along_worst_axis_1e-16_ohm_m2": 15.4}, "structure": {"cell": {"a": 4.337, "c": 4.353}, "sites": [["Y", "1a", 0, 0, 0], ["Zn", "2e", 0, 0.5, 0.5], ["Sn", "1c", 0.5, 0.5, 0]], "relaxed_in": "r²SCAN", "starting_structure": "a calculated one from the Alexandria database"}, "ground_state": {"method": "r²SCAN", "program": "dft", "energy_above_hull_meV_per_atom": 125, "magnetic_order": "none"}, "notes_on_the_results": {"notes": ["The plasma frequency is 5.67 eV in the ab plane and 5.65 along c, with a root mean square of 5.66. On their own k-mesh, these sums have 0.28 states per eV and atom at the Fermi level.", "The resistivity times λ is 14.8 × 10⁻¹⁶ Ω m² in the ab plane and 15.4 along c, with a harmonic mean of 15.0."]}, "run_times": {"this_property": ["r²SCAN single point with band energies, 3 runs (4 atoms, 588 k-points): from 10 s (bands at 231 k-points) to 20 s (bands at 320 k-points) on 4 vCPUs (Intel Xeon), summing to 41 s.", "BoltzTraP2, band interpolation and Boltzmann transport, 2 runs (4 atoms, 3 bands): 7 s (100 irreducible k-points) and 8 s (231 irreducible k-points) on 4 vCPUs (AMD EPYC).", "Together these used 3.7 vCPU-minutes."]}}